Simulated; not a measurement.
{"formula": "SnGe3S4", "space_group": "Pm", "property": "Seebeck coefficient against doping and temperature", "of": {"carriers": "holes"}, "method": {"name": "Boltzmann equation at a constant relaxation time, on HSE06's bands with spin–orbit coupling, as our own script fitted them to its levels and r²SCAN's", "program": "The DFT code and BoltzTraP2 26.3.1", "known_error": "In our only tests with gaps over 1 eV in r²SCAN, on three oxides and TiCoSb, whose gaps reach 2.2 eV, it fell short of all 14 measured coefficients, typically by a third. Our checks add no k-points between the lines that a note describes, so a value can occasionally be off by several times what they show, above all where many bands cross near an edge, as in a supercell."}, "notes": ["Each mass is that of one parabolic band with as many holes and the same conductivity or Seebeck coefficient.", "The values without an axis are for grains of all orientations side by side. In so low a symmetry the axes are the conductivity's principal ones, which are found anew at each doping and temperature.", "While one sign of carrier conducts, the coefficient depends on how the relaxation time changes with energy, and not on its length. The second set of values has scattering in proportion to the density of states, which in doped crystals missed measurements by more, nearly always falling short, and sometimes had the wrong sign.", "Doping only moves the Fermi level in the static crystal's bands, which is crude at 10²¹ per cm³. Phonon drag and polarons are left out, and whether the crystal can be so doped or so heated isn't calculated.", "The remaining notes are on the crystal's structure and ground state.", "The gap in r²SCAN+rVV10 is typically 20 to 30% too narrow, by our tests."], "values": {"net_doping_per_cm3": [1e+18, 1e+19, 1e+20, 1e+21], "seebeck_coefficient_microvolt_per_K": {"300 K": [561, 365, 184, 63], "600 K": [666, 468, 275, 108], "900 K": [718, 521, 325, 143]}, "seebeck_coefficient_with_scattering_by_density_of_states_microvolt_per_K": {"300 K": [497, 302, 128, 46], "600 K": [605, 408, 219, 77], "900 K": [662, 468, 274, 105]}, "seebeck_coefficient_by_axis_microvolt_per_K": {"best conducting": {"300 K": [567, 370, 184, 54], "600 K": [660, 462, 267, 103], "900 K": [714, 517, 321, 145]}, "second": {"300 K": [545, 348, 169, 78], "600 K": [649, 452, 262, 118], "900 K": [712, 516, 322, 144]}, "third": {"300 K": [602, 407, 239, 56], "600 K": [726, 528, 329, 101], "900 K": [739, 543, 342, 135]}}, "conductivity_over_relaxation_time_1e18_per_ohm_m_s": {"300 K": [0.03, 0.3, 2.8, 24], "600 K": [0.026, 0.26, 2.6, 23], "900 K": [0.024, 0.24, 2.4, 22]}, "conductivity_over_relaxation_time_by_axis_1e18_per_ohm_m_s": {"best conducting": {"300 K": [0.046, 0.45, 4.4, 33], "600 K": [0.039, 0.39, 3.8, 32], "900 K": [0.035, 0.35, 3.5, 31]}, "second": {"300 K": [0.037, 0.36, 3.2, 26], "600 K": [0.027, 0.27, 2.6, 25], "900 K": [0.024, 0.24, 2.4, 23]}, "third": {"300 K": [0.0082, 0.082, 0.82, 14], "600 K": [0.012, 0.12, 1.2, 13], "900 K": [0.013, 0.13, 1.3, 12]}}, "undoped_seebeck_coefficient_microvolt_per_K": {"900 K": -259}, "undoped_seebeck_coefficient_with_scattering_by_density_of_states_microvolt_per_K": {"900 K": -553}, "undoped_seebeck_coefficient_by_axis_microvolt_per_K": {"best conducting": {"900 K": -382}, "second": {"900 K": -555}, "third": {"900 K": 213}}, "undoped_conductivity_over_relaxation_time_1e18_per_ohm_m_s": {"900 K": 0.0013}, "undoped_conductivity_over_relaxation_time_by_axis_1e18_per_ohm_m_s": {"best conducting": {"900 K": 0.0016}, "second": {"900 K": 0.0012}, "third": {"900 K": 0.0012}}, "undoped_carriers_of_each_sign_per_cm3": {"900 K": 2e+16}, "fermi_level_below_the_valence_band_top_eV": {"300 K": [-0.1, -0.04, 0.03, 0.18], "600 K": [-0.27, -0.15, -0.02, 0.16], "900 K": [-0.46, -0.28, -0.09, 0.14]}, "conductivity_mass_in_electron_masses": {"300 K": [0.93, 0.94, 1.0, 1.2], "600 K": [1.1, 1.1, 1.1, 1.2], "900 K": [1.2, 1.2, 1.2, 1.3]}, "seebeck_mass_in_electron_masses": {"300 K": [1.7, 1.7, 1.8, 2.1], "600 K": [1.9, 1.9, 1.9, 2.0], "900 K": [1.9, 1.9, 1.9, 1.9]}, "highest_power_factor_over_relaxation_time_1e10_W_per_m_K2_s": {"300 K": 11, "600 K": 29, "900 K": 45}, "doping_at_that_power_factor_per_cm3": {"300 K": 5e+20, "600 K": 6e+20, "900 K": 8e+20}, "seebeck_coefficient_at_that_power_factor_microvolt_per_K": {"300 K": 91, "600 K": 144, "900 K": 160}, "with_a_coefficient_of_at_least_100_microvolt_per_K": {"highest_power_factor_over_relaxation_time_1e10_W_per_m_K2_s": {"300 K": 11}, "doping_at_that_power_factor_per_cm3": {"300 K": 4e+20}, "seebeck_coefficient_at_that_power_factor_microvolt_per_K": {"300 K": 101}}, "gap_of_these_bands_eV": 1.45}, "structure": {"cell": {"a": 4.435, "b": 3.693, "c": 10.702, "beta": 90.09}, "sites": [["Sn", "1a", 0, 0, 0], ["Ge", "1a", 0.2444, 0, 0.5053], ["Ge", "1b", 0.5161, 0.5, 0.2643], ["Ge", "1b", 0.7485, 0.5, 0.7528], ["S", "1a", 0.3933, 0, 0.7275], ["S", "1a", 0.8722, 0, 0.2419], ["S", "1b", 0.4016, 0.5, 0.0423], ["S", "1b", 0.8897, 0.5, 0.5353]], "relaxed_in": "r²SCAN+rVV10", "starting_structure": "a calculated one from the Open Quantum Materials Database"}, "ground_state": {"method": "r²SCAN+rVV10", "program": "dft", "energy_above_hull_meV_per_atom": 27, "magnetic_order": "none"}, "notes_on_the_results": {"notes": ["The bands are r²SCAN's, corrected by a fit to HSE06's own levels at 51 k-points. Near the edges the fit misses a point that is left out of it by about 5 meV, on average.", "The bands have a gap of 1.45 eV, against a gap of 1.23 eV in r²SCAN with spin–orbit coupling.", "Within 0.3 eV of their top, the valence bands have maxima at a point near k = (0.42, 0, −0.39) (2 valleys), at Γ (one valley, 0.11 eV lower) and at the zone-boundary point k = (0.5, 0, 0) (one valley, 0.25 eV lower). Here k is in the reciprocal axes of the conventional cell. Valleys with a barrier of under 15 meV between them count as one. Where two bands cross, the interpolation can make the crossing look like a valley.", "The sums count the calculated bands' states within 1.2 eV of the band edges, with BoltzTraP2's limit on the Fermi function's argument (fd._FD_XMAX) set to 60. For the second set, our script finds the mean squared velocity at each energy in bins of 0.005 meV, on up to eight randomly shifted k-meshes.", "BoltzTraP2 interpolated the bands from 1,671 k-points that symmetry leaves distinct, and misses further points near the edges by about 1 meV. The crystal's lattice planes lie up to 10.7 Å apart, so each k-point near a band edge was put on a line of 12 across the zone, at right angles to those planes. As a check, the sums were repeated with lines of half as many, and with a Fourier series that is smoother from one line to the next, each time with other random shifts. That changes the given tables of Seebeck coefficients and conductivities by 1% or less, with a coefficient's size taken as at least 86 μV/K and at most 500.", "The undoped values hang on the gap, and the coefficient above all on the assumption that electrons and holes have the same relaxation time. At 900 K they hold only for a perfect crystal, since a real one's defects can outnumber so few carriers. At 300 and 600 K so few carriers cross the gap that they aren't given.", "The highest power factor is sought among the dopings of 10¹⁷ to 10²¹ per cm³ that give the coefficient the carriers' own sign, and leave the Fermi level within 0.5 eV of the gap. At 300 K its coefficient is under 100 μV/K in size, so the carriers' own conduction of heat would leave a poor thermoelectric."]}, "run_times": {"this_property": ["r²SCAN single point, 2 runs (8 atoms): 8 s (60 k-points) and 16 s (210 k-points) on 4 vCPUs (AMD EPYC).", "r²SCAN single point with band energies, 3 runs (8 atoms, 60 k-points): from 11 s (bands at 20 k-points) to 30 s (bands at 108 k-points) on 4 vCPUs (AMD EPYC), summing to 65 s.", "r²SCAN+SOC single point with band energies, 9 runs (8 atoms, 60 k-points): from 5 s (bands at 9 k-points) to 55 s (bands at 148 k-points) on 16 vCPUs, summing to 3.3 min.", "Gaussian-process model of a hybrid's correction to the bands, 3 runs: 2 to 3 s each on 4 vCPUs (Intel Xeon), summing to 8 s.", "HSE06+SOC single point with band energies, 2 runs (8 atoms, 30 k-points, light settings): 70 s (bands at 17 k-points) and 1.9 min (bands at 22 k-points) on 16 vCPUs (AMD EPYC).", "r²SCAN+SOC single point with band energies, 7 runs (8 atoms, 60 k-points): from 44 s to 75 s (both of those: bands at 156 k-points) on 16 vCPUs (Intel Xeon), summing to 6.7 min.", "BoltzTraP2, band interpolation and Boltzmann transport, 3 runs (8 atoms, 16 bands): from 28 s (1,671 irreducible k-points) to 50 s (1,371 irreducible k-points) on 4 vCPUs (AMD EPYC), summing to 2.0 min.", "BoltzTraP2, band interpolation and search for valleys (8 atoms, 16 bands, 587 irreducible k-points): 8 s on 4 vCPUs (AMD EPYC).", "Together these used 3.7 vCPU-hours."]}}